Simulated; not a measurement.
{"title": "Selective deposition: Mo(CO)₆ [hexacarbonylmolybdenum] on a layer of the inhibitor aniline on bare Mo(110)", "layer": {"each_molecule_binds_by": "aniline → C₆H₆N* + ½ H₂", "molecules_in_the_full_cell": 4, "molecules_per_nm2": 2.6, "note": "The layer is taken as given here, whether or not it would form and last at a process's temperature."}, "notation": "A star marks what is bound to the surface, and an inhibitor's group is written as its formula in square brackets.", "series": [{"series": "Selective deposition: Mo(CO)₆ [hexacarbonylmolybdenum] on a layer of aniline on each surface", "what_changes": "the surface"}, {"series": "Selective deposition: each precursor on a layer of aniline on bare Mo(110)", "what_changes": "the precursor"}, {"series": "Selective deposition: Mo(CO)₆ [hexacarbonylmolybdenum] on a layer of each inhibitor on bare Mo(110)", "what_changes": "the inhibitor"}], "method": {"slab": "The slab was cut from the bulk crystal, with 4 atomic layers. The lowest 2 are held at the bulk's places. Its pattern was then repeated in a wider cell. Learned potentials proposed the layer's packing. For this record DFT relaxed all but the 44 held atoms of the slab's 140 (Mo₈₈C₂₄H₂₄N₄), in a periodic cell of 12.96 by 13.34 Å at 117° (1.54 nm²) that is 27.5 Å high. Those atoms and that height are the full layer's.", "dft": "Plane-wave PAW DFT, with a cutoff of 540 eV (around which the plane waves fade out), a 2×2 mesh of k-points shifted from Γ by 0.5 and 0.5 of a step, Gaussian smearing of 0.2 eV and a dipole correction. Each gas is one molecule in a box, at the same cutoff. Structures were converged on r²SCAN+rVV10's own forces, to 0.05 eV/Å, or at worst 0.1, unless a doubt says otherwise, by our optimiser, in which a learned potential only chooses the next point. Each energy is then a single point with a search for lower electronic states, magnetic ones included. The values in optB88-vdW and rev-vdW-DF2 are such single points on r²SCAN+rVV10's structures, and not those methods' own minima or saddles.", "search": "The structures were proposed by the potential PET-MAD (PET-MAD-S 1.6, learned from r²SCAN without spin), with D3(BJ) added. For binding, the whole precursor was dropped on the layer from up to 32 starts, and the lowest were briefly annealed with the layer. A reaction's own start counts as bound too, unless the potential's way in to it has a hump that would hinder it. A lower start behind such a hump is noted, or listed as a reaction if it binds by over 1.8 eV. Each search's energies count from the lowest, in DFT, of a few forms of the layer alone, among them any lower one that it had itself made. These reactions were searched, unless a note says otherwise: the sort that is fastest on the clean face and up to two others, at the roomiest places that the layer leaves, and the likeliest of a few sorts of attack on the inhibitor. For each, the precursor was lowered into the layer from up to 32 starts, held with its bonds half made, and annealed. The lowest structures were climbed to saddles, or scanned along those bonds. Where the top was low, the precursor was also drawn back out by stages, to look for a higher point on its way in. DFT then converged the best path's top and its products, but didn't follow the path between them. A saddle has a negative curvature in DFT along the reacting bonds, and may have soft unstable motions besides. Where none was reached, the top is a structure that springs held, without the springs' energy, which can lie above or below the true saddle. Where the way in has a top too, the values are for the one whose free energy at 500 K is estimated to be higher, and each rate takes whichever is higher by its own method and temperature. A second learned potential also annealed some of the best structures, and its structure is used where DFT found that clearly lower. A lower pose or path, or another reaction altogether, may exist.", "states": "All of these are r²SCAN+rVV10's, unless a key names another method. An atom's number is its place in the cell, and a bonded neighbour is any atom within about 1.3 times the sum of the covalent radii, which at a saddle can be a mere contact. Energies count from the surface before the step, with any arriving gas far away. The dipole is the whole cell's, and is positive where its positive end is on top. The room above a site is the mean distance to the inhibitors' nearest heavy atom from points 1.5, 3 and 4.5 Å above it, each counted up to 6 Å. Positions are those of the precursor and the atoms that hold it, with the vacuum along +z.", "rates": "Rates are by transition-state theory, from each named method's energies on r²SCAN+rVV10's structures, with a value for each temperature. The spread is the range of the methods' logarithms. rev-vdW-DF2 and optB88-vdW are close kin, so their agreement shows little. Gases are ideal, with their translation, rigid rotation, symmetry number and spin. Estimated vibrations come from a rule of ours, which turns a gas's rigid motions into soft vibrations and is fitted to calculated ones, so their prefactors are only typical ones. On 919 calculated states, most of them outside that fit, it misses the free energy's thermal part by 12% on average (about 13-fold in a rate at 280 °C), and by far more with bulky ligands, so it's shifted to match a like calculated state where there is one. For a bulky precursor that is bonded or reacting on an insulator's layer, that shift instead comes from fits of ours to how tightly its structure is held, made on about 4,000 calculated states. With each face left out in turn, they miss those states' thermal part by 5% on average (about threefold in a rate at 250 °C). They're less sure in the most crowded states, and at a top that is no saddle. On a conductor's layer the same fits are used, and are less sure, since they were made on insulators. They're corrected there by half of their mean miss on the clean face, for that precursor or else for others. Every site is taken to cover 0.2 nm², to match the calculated one, to ignore its neighbours and to trap each molecule that strikes it while it's empty. Desorption follows from that by detailed balance. “At once” marks a constant over kT/h, about 10¹³ s⁻¹, where this theory fails and no spread is given. A reaction's rate is how fast an unreacted site is converted for good, if that were its only reaction. A product can fall back until its by-product leaves, or until a further step uses it up, which is assumed to take a second. Only the time that a site spends unreacted is counted, so a rate can exceed that step's. A reaction with no barrier, whose product lies below the bound molecule, is taken straight from the gas, with no wait as that molecule, so its rate is an upper limit. The rate includes the wait for a molecule, so it can't exceed the collisions, and methods that all reach that limit may still differ on the barrier. Tunnelling, other conformers and a weakly bound molecule's free gliding are left out, so the spread isn't the whole error. These are single steps on an ideal face, and not rates of growth."}, "known_errors": ["This method's transition states missed our check against measurements: r²SCAN+rVV10 put 18 of 19, mostly of small molecules on silicon and metals, lower against the gas than experiments do, and was off by 0.38 eV on average (76% of their mean size, or 3.7 decades in a rate at 250 °C), and rev-vdW-DF2 by 0.30 eV (59%). A second check judged r²SCAN+rVV10's mean errors by pass marks that we fixed beforehand. Its measurements are mostly of small molecules, and its desorptions mostly of weakly bound ones, near 200 K. The 55 free-energy barriers to desorption from metals were 22% off, mostly too high, which passes, but is no better than guessing one value for all (rev-vdW-DF2 was 30% off, mostly too low, and misses). Without Au and Ag r²SCAN+rVV10's error is 32%, which would miss. The 31 on bare oxides and graphite were 18% off, which passes (rev-vdW-DF2 was 29% off, and misses). The 20 prefactors of desorption were 1.5 decades off, mostly too high, which only just passes, but is no better than guessing one value for all. The 16 free-energy barriers to a first reaction on metals were 26% off, mostly too low, which misses (rev-vdW-DF2 was 26% off, mostly too low, and misses). The 14 free-energy barriers to a layer's decomposition on metals were 51% off, mostly too high, which misses, and is no better than guessing one value for all (rev-vdW-DF2 was 50% off, and misses). The worst was four times too high, in a perfect layer that left its fragments no free site, and 3 more layers gave no value. The 10 chances that a precursor reacts at a collision were 4.2 decades off, too high in 8, which misses, and is no better than guessing one value for all (rev-vdW-DF2 was 4.0 decades off, too high in 8, and misses). About half of those references are our estimates from the dose that saturates a face, whereas the calculation is for its best site. The 12 chances that H₂ or CH₄ reacts at a collision with a metal were 1.6 decades off, too high in 12, which passes (rev-vdW-DF2 was 1.0 decades off, too high in 10, and passes). The 43 full layers' densities were 27% off, which misses. On metals the outcome was right for 42 of 43 molecules that react on heating, and 18 of 27 that leave whole, which misses. Another 5 of its slowest cases hadn't ended. No rate was checked for a precursor of Mo, Ru or Hf, on a native oxide, or for any precursor on a layer.", "The layer is one packing in a small periodic cell, on an ideal slab, and a missing molecule repeats in every cell. A real layer has a range of gaps, and boundaries and dirt, and can spread aside to make room. A co-reactant can also change it, as by hydrolysing a silane's remaining ligands. So these numbers don't say whether a real film grows. No barrier in a layer has been checked against a measurement.", "Forty cases on layers were searched again, from another seed and with twice the effort. In r²SCAN+rVV10, 76 bound states moved by 0.06 eV on average (5% of the binding), and three were lower by 0.2 to 0.9 eV. 126 reactions' tops moved by 0.15 eV (13% of their mean distance from the gas's level): 12 were lower by 0.2 to 1.3 eV, and 14 higher by 0.2 to 1.0. So the fastest rate at 250 °C moved over a hundredfold on 17 of 75 faces. Both searches share their potentials and their rules for sites, and can miss the same path.", "Outside the rates, energies are electronic ones, extrapolated to no smearing, with no zero-point, thermal or entropy terms and no spin–orbit coupling. They hold for this slab and coverage, and the slab's size wasn't varied for this case.", "These are calculated steps on ideal slabs, and no forecast of whether or where a film grows, even where the methods agree. A rule that we built on such steps called 22 of 50 published cases of selective deposition rightly (44%), where always saying “no selectivity” gets 25."], "on_the_full_layer": {"the_layer_alone": {"room_above_the_roomiest_site_Å": 2.8, "work_function_eV": 3.11, "dipole_e_Å": 1.47}, "binding": {"value": {"quantity": "adsorption energy of the whole precursor, which is negative where it binds", "eV": {"r²SCAN+rVV10": -0.53, "optB88-vdW": -0.6, "rev-vdW-DF2": -0.42}, "agreement": "The slab's 3 methods with dispersion agree on the sign, and span 0.18 eV, or 34% of r²SCAN+rVV10's value."}, "held_by": "no bond or hydrogen bond, going by distances", "shortest_distances_Å": {"its O to an inhibitor's H": 2.33}, "height_of_its_Mo_above_the_undisturbed_layer's_highest_heavy_atom_Å": 4.3, "bader_charge_of_the_bound_molecule_e": -0.05}, "reactions": [{"sort": "scission of its Mo–CO bond", "equation": "Mo(CO)₆ → Mo(CO)₅* + CO*", "outcome": "DFT converged a saddle, which in the learned potential leads from the whole precursor to the products. On the way in between the inhibitors, the potential found no hump that lay above both its own top of the reaction and a level 1.1 eV under the gas.", "values": [{"quantity": "energy of the saddle, from the layer and the gas apart", "eV": {"r²SCAN+rVV10": 0.83, "optB88-vdW": 0.94, "rev-vdW-DF2": 1.05}, "agreement": "The slab's 3 methods with dispersion agree on the sign, and span 0.22 eV, or 27% of r²SCAN+rVV10's value."}, {"quantity": "barrier, from the bound precursor to the saddle", "eV": {"r²SCAN+rVV10": 1.36, "optB88-vdW": 1.54, "rev-vdW-DF2": 1.47}, "agreement": "The slab's 3 methods with dispersion span 0.18 eV, or 13% of r²SCAN+rVV10's value."}, {"quantity": "that top less the same reaction's on the clean face, each from its own reactants apart, in its own cell and at its own best site, which needn't be the same one", "eV": {"r²SCAN+rVV10": 6.14, "optB88-vdW": 5.26, "rev-vdW-DF2": 5.67}, "agreement": "The slab's 3 methods with dispersion agree on the sign, and span 0.88 eV, or 14% of r²SCAN+rVV10's value."}, {"quantity": "reaction energy with all the products on the surface, from the layer and the gas apart", "eV": {"r²SCAN+rVV10": -0.76, "optB88-vdW": -0.62, "rev-vdW-DF2": -0.45}, "agreement": "The slab's 3 methods with dispersion agree on the sign, and span 0.31 eV, or 41% of r²SCAN+rVV10's value."}], "states": [{"state": "the reaction's top", "energy_eV": 0.83, "lengths_Å": {"Mo141–C142": 3.17, "C142–Mo67": 2.18}, "height_of_its_Mo_above_the_undisturbed_layer's_highest_heavy_atom_Å": 2.5, "bonded_neighbours_Å": {"Mo67": "N102 2.18, C142 2.18, 10 Mo at 2.69 to 3.32", "Mo141": "C152 1.94, C148 2.03, C144 2.04, C150 2.04, C146 2.05", "C142": "O143 1.24, Mo67 2.18, Mo87 2.19"}, "bader_charges_e": {"Mo67": 0.57, "Mo141": 1.35, "C142": 0.34}, "work_function_eV": 4.34, "dipole_e_Å": 0.42}, {"state": "the products on the surface", "energy_eV": -0.76, "lengths_Å": {"Mo141–C142": 3.45, "C142–Mo67": 3.56}, "height_of_its_Mo_above_the_undisturbed_layer's_highest_heavy_atom_Å": 3.0, "bonded_neighbours_Å": {"Mo67": "N102 2.18, 10 Mo at 2.63 to 3.17", "Mo141": "C152 1.96, C146 2.04, C144 2.05, C150 2.05, C148 2.05, O143 2.26", "C142": "O143 1.20, Mo87 1.92"}, "bader_charges_e": {"Mo67": 0.34, "Mo141": 1.48, "C142": 0.53}, "work_function_eV": 4.24, "dipole_e_Å": 0.51}], "positions_Å": {"the reaction's top": "Mo67 6.18 6.57 12.82; Mo87 6.47 9.23 12.60; Mo141 6.60 7.16 17.47; C142 6.41 8.03 14.43; O143 6.54 9.22 14.74; C144 5.40 5.52 17.59; O145 4.70 4.63 17.80; C146 4.93 8.31 17.73; O147 4.01 8.95 17.96; C148 8.28 6.01 17.30; O149 9.23 5.36 17.27; C150 7.72 8.86 17.64; O151 8.32 9.81 17.86; C152 6.78 6.99 19.40; O153 6.88 6.88 20.54"}}], "not_searched": ["No attack on the inhibitor was searched, since none of the usual sorts suits it and this precursor."], "rates": {"celsius": [150, 250, 350], "gas_pressure_Pa": 10, "log10_collisions_with_a_site_per_second": [4.2, 4.2, 4.1], "the_whole_molecule": {"vibrations": "estimated", "entropy_of_adsorption_J_per_mol_K_at_250_C_and_1_bar": -162, "desorption": {"log10_prefactor_per_second_at_250_C": 16.4, "arrhenius_activation_energy_eV_at_250_C": {"r²SCAN+rVV10": 0.42, "optB88-vdW": 0.48}, "log10_rate_constant_per_second": {"r²SCAN+rVV10": [11.4, 12.4, 13.0], "rev-vdW-DF2": [12.7, "at once", "at once"], "optB88-vdW": [10.7, 11.8, 12.5], "spread": [2.0, null, null]}}, "log10_share_of_sites_taken_if_it_did_not_react": {"r²SCAN+rVV10": [-7.2, -8.3, -8.9], "rev-vdW-DF2": [-8.5, -9.3, -9.8], "optB88-vdW": [-6.5, -7.6, -8.4], "spread": [2.0, 1.7, 1.4]}}, "reactions": [{"equation": "Mo(CO)₆ → Mo(CO)₅* + CO*", "vibrations": "estimated", "over_its_transition_state_from_the_bound_molecule": {"log10_prefactor_per_second_at_250_C": 10.7, "arrhenius_activation_energy_eV_at_250_C": {"r²SCAN+rVV10": 1.27, "rev-vdW-DF2": 1.38, "optB88-vdW": 1.44}, "log10_rate_constant_per_second": {"r²SCAN+rVV10": [-4.4, -1.5, 0.4], "rev-vdW-DF2": [-5.7, -2.6, -0.5], "optB88-vdW": [-6.5, -3.2, -1.0], "spread": [2.1, 1.7, 1.4]}}, "log10_reverse_rate_constant_per_second": {"r²SCAN+rVV10": [-6.6, -3.0, -0.6], "rev-vdW-DF2": [-5.6, -2.2, 0.1], "optB88-vdW": [-6.2, -2.7, -0.3], "spread": [1.0, 0.8, 0.7]}, "log10_chance_that_a_colliding_molecule_reacts_before_it_leaves": {"r²SCAN+rVV10": [-15.8, -14.0, -12.7], "rev-vdW-DF2": [-18.5, -16.1, -14.8], "optB88-vdW": [-17.2, -15.0, -13.7], "spread": [2.7, 2.1, 2.1]}, "log10_rate_per_site_per_second": {"r²SCAN+rVV10": [-11.7, -9.8, -8.6], "rev-vdW-DF2": [-14.3, -11.9, -10.6], "optB88-vdW": [-13.0, -10.9, -9.6], "spread": [2.6, 2.1, 2.0]}}]}}, "on_the_layer_with_one_molecule_missing": {"the_layer_alone": {"room_above_the_roomiest_site_Å": 3.7, "work_function_eV": 3.27, "dipole_e_Å": 1.34}, "binding": {"value": {"quantity": "adsorption energy of the whole precursor, which is negative where it binds", "eV": {"r²SCAN+rVV10": -0.65, "optB88-vdW": -0.67, "rev-vdW-DF2": -0.48}, "agreement": "The slab's 3 methods with dispersion agree on the sign, and span 0.19 eV, or 29% of r²SCAN+rVV10's value."}, "held_by": "bonding of its O to the face's Mo", "shortest_distances_Å": {"its O to the face's Mo": 2.25}, "height_of_its_Mo_above_the_undisturbed_layer's_highest_heavy_atom_Å": 2.7, "bader_charge_of_the_bound_molecule_e": -0.29}, "reactions": [{"sort": "scission of its Mo–CO bond", "equation": "Mo(CO)₆ → Mo(CO)₅* + CO*", "outcome": "Its products didn't keep their bonds as DFT relaxed them."}, {"sort": "the reaction of a pose as DFT relaxed it", "equation": "Mo(CO)₆ → its products* (Mo–C parted)", "outcome": "A pose that the learned potential had reached from the gas, with springs keeping the precursor whole, reacted as DFT relaxed it. No barrier before that pose was searched for.", "values": [{"quantity": "reaction energy with all the products on the surface, from the layer and the gas apart", "eV": {"r²SCAN+rVV10": -5.25, "optB88-vdW": -4.48, "rev-vdW-DF2": -4.62}, "agreement": "The slab's 3 methods with dispersion agree on the sign, and span 0.77 eV, or 15% of r²SCAN+rVV10's value."}], "states": [{"state": "the products on the surface", "energy_eV": -5.25, "height_of_its_Mo_above_the_undisturbed_layer's_highest_heavy_atom_Å": 0.2, "bonded_neighbours_Å": {"Mo128": "C129 1.96, C137 1.98, C133 2.01, C135 2.18, C131 2.29, Mo82 2.73, Mo78 3.23, Mo77 3.31"}, "bader_charges_e": {"Mo128": 1.26}, "work_function_eV": 4.31, "dipole_e_Å": 0.44}], "positions_Å": {"the products on the surface": "Mo76 -0.78 13.01 12.80; Mo77 -1.06 10.21 12.62; Mo78 -1.61 7.56 12.74; Mo79 -1.82 4.80 12.66; Mo81 -3.43 12.39 12.59; Mo82 -3.84 9.77 12.67; Mo83 -4.21 6.95 12.73; Mo87 -6.45 9.14 12.65; Mo128 -2.90 9.22 15.18; C129 -3.05 10.68 16.47; O130 -3.13 11.56 17.22; C131 -2.25 11.06 14.00; O132 -2.25 12.36 14.38; C133 -1.42 8.51 16.33; O134 -0.72 8.03 17.11; C135 -4.93 9.15 14.36; O136 -6.08 8.92 14.80; C137 -3.98 8.15 16.46; O138 -4.67 7.58 17.19; C139 -2.34 6.55 14.33; O140 -2.55 5.94 15.34"}}], "not_searched": ["No further reaction was searched, since in the learned potential the precursor reacts freely with the face itself."], "rates": {"celsius": [150, 250, 350], "gas_pressure_Pa": 10, "log10_collisions_with_a_site_per_second": [4.2, 4.2, 4.1], "the_whole_molecule": {"vibrations": "estimated", "entropy_of_adsorption_J_per_mol_K_at_250_C_and_1_bar": -174, "desorption": {"log10_prefactor_per_second_at_250_C": 17.0, "arrhenius_activation_energy_eV_at_250_C": {"r²SCAN+rVV10": 0.62, "rev-vdW-DF2": 0.44, "optB88-vdW": 0.64}, "log10_rate_constant_per_second": {"r²SCAN+rVV10": [9.6, 11.1, 12.0], "rev-vdW-DF2": [11.7, 12.8, "at once"], "optB88-vdW": [9.4, 10.9, 11.9], "spread": [2.3, 1.9, null]}}, "log10_share_of_sites_taken_if_it_did_not_react": {"r²SCAN+rVV10": [-5.4, -6.9, -7.9], "rev-vdW-DF2": [-7.5, -8.6, -9.3], "optB88-vdW": [-5.2, -6.7, -7.7], "spread": [2.3, 1.9, 1.6]}}, "reactions": [{"equation": "Mo(CO)₆ → its products* (Mo–C parted)", "note": "No barrier was found on the path to its product, so its rate is an upper limit.", "vibrations": "estimated", "log10_chance_that_a_colliding_molecule_reacts_before_it_leaves": {"r²SCAN+rVV10": [0.0, 0.0, 0.0], "rev-vdW-DF2": [0.0, 0.0, 0.0], "optB88-vdW": [0.0, 0.0, 0.0], "spread": [0.0, 0.0, 0.0]}, "log10_rate_per_site_per_second": {"r²SCAN+rVV10": [4.2, 4.2, 4.1], "rev-vdW-DF2": [4.2, 4.2, 4.1], "optB88-vdW": [4.2, 4.2, 4.1], "spread": [0.0, 0.0, 0.0]}}]}}, "run_times": ["annealing of the layer with the learned potential PET-MAD and D3(BJ), 2 runs (127 to 140 atoms): 355 to 423 s each on 16 vCPUs (AMD EPYC).", "search for the precursor's poses on the layer with the learned potential PET-MAD and D3(BJ), 2 runs (140 to 153 atoms): 1,029 to 1,100 s each on 16 vCPUs (AMD EPYC).", "search for the precursor's reaction in the layer with the learned potential PET-MAD and D3(BJ), 2 runs (140 to 153 atoms): 2,517 to 3,228 s each on 16 vCPUs (AMD EPYC).", "r²SCAN+rVV10 relaxation of a molecule in the DFT code, with the learned potential PET-MAD choosing the steps (13 atoms): 85 s on 8 vCPUs (AMD EPYC).", "r²SCAN+rVV10 single point of a molecule in the DFT code, with a search for lower electronic states (13 atoms): 46 s on 8 vCPUs (AMD EPYC).", "r²SCAN+rVV10 relaxation, with the learned potential PET-MAD choosing the steps, 11 runs (127 to 153 atoms): 128 to 778 s each on 16 vCPUs (AMD EPYC, Intel Xeon).", "anneals by molecular dynamics, and relaxations with a learned potential, and not DFT, 4 runs (140 to 153 atoms): 158 to 234 s each on one shared H100.", "r²SCAN+rVV10 single point, with a search for lower electronic states, 7 runs (127 to 153 atoms): 1,409 to 2,087 s each on 16 vCPUs (AMD EPYC).", "r²SCAN+rVV10 search for a saddle in the DFT code, with the learned potential PET-MAD choosing the steps, 2 runs (153 atoms): 1,370 to 1,584 s each on 16 vCPUs (AMD EPYC).", "rev-vdW-DF2 single point, with a search for lower electronic states, 7 runs (127 to 153 atoms): 676 to 1,410 s each on 16 vCPUs (AMD EPYC, Intel Xeon).", "optB88-vdW single point, with a search for lower electronic states, 7 runs (127 to 153 atoms): 639 to 1,249 s each on 16 vCPUs (AMD EPYC).", "rev-vdW-DF2 single point of a molecule in the DFT code, with a search for lower electronic states (13 atoms): 25 s on 8 vCPUs (AMD EPYC).", "optB88-vdW single point of a molecule in the DFT code, with a search for lower electronic states (13 atoms): 25 s on 8 vCPUs (AMD EPYC)."]}